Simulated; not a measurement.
{"formula": "C2H4O", "space_group": "P2_1/c", "property": "spin–orbit splittings at the band edges", "method": {"name": "r²SCAN with spin–orbit coupling", "program": "dft", "known_error": "In our tests on 11 semiconductors with no atom heavier than tellurium, r²SCAN's split-off energies were typically 5% under the measured ones (in Carrier and Wei, arXiv:cond-mat/0403409), while its gaps are usually too narrow, and its spin splittings have had only one test against measurement (Sakano et al., arXiv:1205.3005)."}, "notes": ["The bands, and so the gap, were made self-consistent with spin–orbit coupling, with no atom moved.", "The crystal has an inversion, which with time reversal keeps every level twofold, so no band's spins are split.", "Coordinates of k are in the reciprocal axes of the conventional cell.", "The remaining notes are on the crystal's structure and ground state.", "In a crystal of molecules, the gap in r²SCAN+rVV10 was typically 35 to 45% narrower than by G₀W₀ in our tests."], "caution": "The crystal's structure or ground state is in some doubt; see the notes after the results.", "structure": {"cell": {"a": 4.477, "b": 8.285, "c": 6.969, "beta": 117.37}, "sites": [["C", "4e", 0.1487, 0.0577, 0.3027], ["C", "4e", 0.3551, 0.1334, 0.2157], ["H", "4e", 0.0834, 0.5691, 0.7698], ["H", "4e", 0.1514, 0.1075, 0.4476], ["H", "4e", 0.4356, 0.0614, 0.1177], ["H", "4e", 0.4883, 0.7364, 0.2017], ["O", "4e", -0.0012, 0.1621, 0.1175]], "relaxed_in": "r²SCAN+rVV10", "starting_structure": "a measured one from the Crystallography Open Database"}, "values": {"r²SCAN_gap_without_the_coupling_eV": 6.1, "r²SCAN_gap_with_the_coupling_eV": 6.1, "valence_top_at": "near k = (0.36, 0, −0.39)", "conduction_bottom_at": "zone-boundary point k = (0.5, 0, 0)", "valence_spin_splitting_meV": 0, "valence_spin_splitting_coefficient_α_eV_Å": 0, "conduction_spin_splitting_meV": 0, "conduction_spin_splitting_coefficient_α_eV_Å": 0}, "ground_state": {"method": "r²SCAN+rVV10", "program": "dft", "energy_above_hull_meV_per_atom": 363, "magnetic_order": "none"}, "notes_on_the_results": {"notes": ["Without the coupling, neither edge is a threefold level that lies clear of the other bands, so no split-off energy is given.", "The remaining notes are on the crystal's structure and ground state.", "Its volume ends 9% smaller than in the measured structure from which it began. The calculation leaves out thermal and zero-point expansion.", "Another structure of this formula, a measured one (COD 7225252) in space group P-1, made of separate C₄H₈O₂ molecules, lies 232 meV per atom below the crystal."]}, "run_times": {"this_property": ["r²SCAN single point (28 atoms, 40 k-points): 8 s on 4 vCPUs (AMD EPYC).", "r²SCAN single point (28 atoms, 180 k-points): 7 s on 16 vCPUs (AMD EPYC).", "r²SCAN single point with band energies, 3 runs (28 atoms, 40 k-points): from 6 s (bands at 26 k-points) to 7 s (bands at 102 k-points) on 16 vCPUs (AMD EPYC), summing to 19 s.", "r²SCAN+SOC single point with band energies (28 atoms, 40 k-points, with a search for the band edges over many further k-points): 12 s on 16 vCPUs (AMD EPYC).", "Together these used 11 vCPU-minutes."]}}